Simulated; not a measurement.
{"formula": "KSr2Cd2Sb3", "space_group": "Pnma", "property": "Mössbauer parameters", "of": {"nucleus": "121Sb"}, "method": {"name": "r²SCAN+rVV10", "program": "dft", "known_error": "In our tests its isomer shifts missed 16 measured ones by 0.5 mm/s on average, and its quadrupole couplings missed 83 measured ones of various elements, three of them Sb's, by 10% in the median."}, "notes": ["The parameters are for atoms at rest. Velocities are for the γ ray of 37.13 keV. The coupling is eQVzz, for the ground level's tabulated quadrupole moment Q of −543 mb (Stone, IAEA, INDC(NDS)-0833, 2021). A site's number counts its element's sites in the structure's order.", "The isomer shift is against InSb, from the density at the nucleus by a straight line that is fitted to the measured shifts of 16 sites. In our tests that line put InSb itself at +0.47 mm/s, and not at zero. How well it ranks similar crystals hasn't been tested.", "Spin–orbit coupling is left out, which can move the gradients at and beside Sb. In our tests it moved some heavy elements' by next to nothing, and Bi's in Bi₂Se₃ by over half.", "Where the asymmetry is near 1, the signs and Vzz's axis say little.", "The remaining notes are on the crystal's structure and ground state.", "The ground state's band edges weren't searched for again with spin–orbit coupling, so its gap with that may be too wide. The ground state's two gaps alone don't show whether spin–orbit coupling has inverted the bands.", "With spin–orbit coupling a gap in r²SCAN+rVV10 is usually too narrow, unless the bands are inverted, so it needn't be nearer the real one than the gap without."], "caution": "The crystal's structure or ground state is in some doubt; see the notes after the results.", "structure": {"cell": {"a": 12.703, "b": 4.841, "c": 16.355}, "sites": [["K", "4c", 0.0923, 0.25, 0.0481], ["Sr", "4c", 0.1344, 0.25, 0.7823], ["Sr", "4c", 0.399, 0.25, 0.9251], ["Cd", "4c", 0.1308, 0.25, 0.2821], ["Cd", "4c", 0.1994, 0.25, 0.5779], ["Sb", "4c", 0.29, 0.25, 0.416], ["Sb", "4c", 0.3758, 0.25, 0.6928], ["Sb", "4c", 0.4202, 0.25, 0.1287]], "relaxed_in": "r²SCAN+rVV10", "starting_structure": "a calculated one from the Materials Project"}, "values": {"sites": {"Sb1": {"isomer_shift_mm_per_s": 0.98, "quadrupole_coupling_mm_per_s": 9.09, "Vzz_1e21_V_per_m2": -20.7, "asymmetry": 0.88, "Vzz_axis": "along b"}, "Sb2": {"isomer_shift_mm_per_s": 0.91, "quadrupole_coupling_mm_per_s": 7.78, "Vzz_1e21_V_per_m2": -17.8, "asymmetry": 0.02, "Vzz_axis": "at 77° to its shortest bond (to Cd)"}, "Sb3": {"isomer_shift_mm_per_s": 0.89, "quadrupole_coupling_mm_per_s": 9.6, "Vzz_1e21_V_per_m2": -21.9, "asymmetry": 0.04, "Vzz_axis": "at 89° to its shortest bond (to Cd)"}}, "mean_isomer_shift_mm_per_s": 0.93}, "ground_state": {"method": "r²SCAN+rVV10", "program": "dft", "energy_above_hull_meV_per_atom": 0, "magnetic_order": "none"}, "notes_on_the_results": {"notes": ["By Löwdin's projections, Sb1's valence shell holds 1.61 s and 4.30 p electrons, of which the p orbital along the axis of Vzz holds 1.51 electrons, and the two across it 1.39 each on average; Sb2's valence shell holds 1.67 s and 4.41 p electrons, of which the p orbital along the axis of Vzz holds 1.54 electrons, and the two across it 1.43 each on average; Sb3's valence shell holds 1.61 s and 4.24 p electrons, of which the p orbital along the axis of Vzz holds 1.50 electrons, and the two across it 1.37 each on average. These counts move charge from anions to cations, so they compare only between sites with like neighbours, and to about 0.03 electron. In our tests an imbalance of under 0.2 electron followed the gradient poorly. In a few test crystals an s electron was worth about −19 mm/s of shift, and a p electron +1.", "The remaining notes are on the crystal's structure and ground state.", "In r²SCAN+rVV10, a gap as narrow as this crystal's is often half the real one, or less."]}, "run_times": {"this_property": ["r²SCAN+rVV10 single point with electric field gradients (32 atoms, 48 k-points): 36 s on 16 vCPUs (AMD EPYC).", "r²SCAN+rVV10 single point (32 atoms, 48 k-points): 55 s on 16 vCPUs (AMD EPYC).", "Together these used 24 vCPU-minutes."]}}